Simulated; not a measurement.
{"formula": "RbMn3(CO3)4", "space_group": "R32", "property": "band gap", "method": {"name": "HSE06, without phonons or spin–orbit coupling", "program": "dft", "known_error": "In our tests HSE06 and r²SCAN disagreed on which magnets are half-metals, as on Co₂MnSi and Co₂FeSi, and we have no test of one spin's gap against measurement."}, "notes": ["HSE06 exaggerates a metal's splitting of the spins, and can make a half-metal of one that really has no such gap, or no moments.", "The calculation keeps the crystal's symmetry, so it could miss a gap that needs orbitals or charges to order, or atoms to pair.", "The remaining notes are on the crystal's structure and ground state.", "r²SCAN+U can choose the wrong magnetic order, or give one to a crystal that really has none."], "caution": "The crystal's structure or ground state is in some doubt; see the notes after the results.", "structure": {"cell": {"a": 9.685, "c": 8.501}, "sites": [["Rb", "3a", 0, 0, 0], ["Mn", "9d", 0.5408, 0, 0], ["C", "3b", 0, 0, 0.5], ["C", "9e", 0.4605, 0, 0.5], ["O", "9e", 0.5964, 0, 0.5], ["O", "9e", 0.8671, 0, 0.5], ["O", "18f", 0.0045, 0.2092, 0.7841]], "relaxed_in": "r²SCAN+U (U = 1.7 eV on Mn)", "starting_structure": "a calculated one from the Alexandria database"}, "values": {"band_gap_eV": 0.0, "gap_of_one_spin_eV": 5.82, "sizes_of_the_largest_moments_within_atomic_spheres_μB": {"Mn": 4.03}}, "ground_state": {"method": "r²SCAN+U", "program": "dft", "energy_above_hull_meV_per_atom": 37, "band_gap_eV": 0.0, "magnetic_order": "ferromagnetic", "kind_of_order_is_decided_in_this_method": false}, "notes_on_the_results": {"notes": ["It is a half-metal in HSE06: the minority spin has a gap of 5.82 eV, with the Fermi level about 1.6 eV above the gap's lower edge.", "In r²SCAN+U it is a half-metal too.", "The remaining notes are on the crystal's structure and ground state.", "The magnetic order is undecided, since the lowest states are too close to rank with confidence.", "The ground state's Fermi level lies about 0.4 eV below a gap of about 3.2 eV, with 1 hole between them for every 20 atoms. A functional without exact exchange, or a high symmetry, can spread out a carrier that the real crystal traps.", "The crystal comes out as a metal with its U, which suits insulators: a U favours moments, and an order of charges or orbitals that would open a gap can be missed."]}, "run_times": {"this_property": ["HSE06 single point with band energies, 2 runs (20 atoms, 80 k-points, bands at 6 k-points, spin-polarised): 2.5 to 2.6 min each on 16 vCPUs (Intel Xeon).", "PBEsol+U single point, 2 runs (20 atoms, 3×3×3 k-mesh, spin-polarised): 23 s each on 4 vCPUs (Intel Xeon).", "PBEsol+U search for the lowest filling of the orbitals (20 atoms, 3×3×3 k-mesh, spin-polarised, light settings): 28 s on 4 vCPUs (Intel Xeon).", "Together these used 86 vCPU-minutes."]}}